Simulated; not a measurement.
{"formula": "Na5H7Se4O18", "space_group": "P-1", "property": "spin–orbit splittings at the band edges", "method": {"name": "r²SCAN with spin–orbit coupling", "program": "dft", "known_error": "In our tests on 11 semiconductors with no atom heavier than tellurium, r²SCAN's split-off energies were typically 5% under the measured ones (in Carrier and Wei, arXiv:cond-mat/0403409), while its gaps are usually too narrow, and its spin splittings have had only one test against measurement (Sakano et al., arXiv:1205.3005)."}, "notes": ["The bands, and so the gap, were made self-consistent with spin–orbit coupling, with no atom moved.", "The crystal has an inversion, which with time reversal keeps every level twofold, so no band's spins are split.", "Coordinates of k are in the reciprocal axes of the conventional cell.", "The remaining notes are on the crystal's structure and ground state.", "The gap in r²SCAN is typically 20 to 30% too narrow, by our tests."], "structure": {"cell": {"a": 5.935, "b": 7.256, "c": 9.869, "alpha": 102.67, "beta": 98.87, "gamma": 100.46}, "sites": [["Na", "1a", 0, 0, 0], ["Na", "2i", 0.1325, 0.169, 0.397], ["Na", "2i", 0.3433, 0.2588, 0.8053], ["H", "1f", 0.5, 0, 0.5], ["H", "2i", -0.0482, 0.3278, 0.9175], ["H", "2i", 0.1478, 0.395, 0.0542], ["H", "2i", 0.2803, 0.5546, 0.6201], ["Se", "2i", 0.2493, 0.6885, 0.3724], ["Se", "2i", 0.413, 0.7976, 0.825], ["O", "2i", 0.0528, 0.8178, 0.3962], ["O", "2i", 0.0951, 0.3, 0.9631], ["O", "2i", 0.2194, 0.915, 0.7725], ["O", "2i", 0.2264, 0.5124, 0.4514], ["O", "2i", 0.2575, 0.6094, 0.2055], ["O", "2i", 0.3074, 0.5585, 0.7242], ["O", "2i", 0.3307, 0.1253, 0.2073], ["O", "2i", 0.4147, 0.7753, 0.9842], ["O", "2i", 0.4842, 0.1616, 0.5552]], "relaxed_in": "r²SCAN", "starting_structure": "a measured one from the Crystallography Open Database"}, "values": {"r²SCAN_gap_without_the_coupling_eV": 4.4, "r²SCAN_gap_with_the_coupling_eV": 4.4, "valence_top_at": "zone-boundary point k = (0, 0, 0.5)", "conduction_bottom_at": "Γ", "valence_spin_splitting_meV": 0, "valence_spin_splitting_coefficient_α_eV_Å": 0, "conduction_spin_splitting_meV": 0, "conduction_spin_splitting_coefficient_α_eV_Å": 0}, "ground_state": {"method": "r²SCAN", "program": "dft", "energy_above_hull_meV_per_atom": 0, "magnetic_order": "none"}, "notes_on_the_results": {"notes": ["Without the coupling, neither edge is a threefold level that lies clear of the other bands, so no split-off energy is given."]}, "run_times": {"this_property": ["r²SCAN+SOC single point with band energies (34 atoms, 30 k-points, with a search for the band edges over many further k-points): 30 s on 16 vCPUs (AMD EPYC)."]}}